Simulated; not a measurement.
{"formula": "CaZn2F6", "space_group": "C2/m", "property": "electronic permittivity and Born charges", "method": {"name": "HSE06 perturbation theory, with the ions held, on the structure from r²SCAN", "program": "dft", "known_error": "In our tests of HSE06 on 19 crystals without moments, the electronic permittivity was typically 2% from the measured one, and at worst 35% too low."}, "notes": ["The indices and the reflectance, at normal incidence, hold well below the gap and above the vibrations, and the polarisability is by Clausius and Mossotti's relation. A single permittivity is a mean over directions, and the single index and the reflectance follow from the mean electronic permittivity. The principal indices are listed lowest first, and the birefringence is their spread.", "Tensors have x along a and y in the plane of a and b, and a Born tensor is that of the atom at its site's listed position, with a row for each direction of the field. An element's sites are numbered in the structure's order.", "The structure's stability wasn't tested in HSE06.", "The remaining notes are on the crystal's structure and ground state.", "The gap of a halide in r²SCAN is typically 25 to 35% too narrow, by our tests."], "caution": "The crystal's structure or ground state is in some doubt; see the notes after the results.", "values": {"electronic_permittivity": 2.09, "refractive_index": 1.45, "principal_refractive_indices": [1.436, 1.448, 1.454], "birefringence": 0.017, "reflectance_below_the_gap": 0.033, "electronic_polarisability_Å3_per_formula_unit": 7.76, "electronic_permittivity_tensor": [[2.08, 0, 0.02], [0, 2.11, 0], [0.02, 0, 2.08]], "born_charges_e": [{"site": "Ca", "mean": 2.37, "tensor": [[2.11, 0, -0.1], [0, 2.48, 0], [0, 0, 2.52]]}, {"site": "Zn", "mean": 2.2, "tensor": [[2.27, 0, 0.1], [0, 2.23, 0], [0.06, 0, 2.1]]}, {"site": "F1", "mean": -1.12, "tensor": [[-1.39, 0, 0.11], [0, -0.68, 0], [0.14, 0, -1.3]]}, {"site": "F2", "mean": -1.14, "tensor": [[-0.99, 0, 0.09], [0, -1.57, 0], [0.11, 0, -0.85]]}, {"site": "F3", "mean": -1.12, "tensor": [[-0.95, 0, -0.25], [0, -1.21, 0], [-0.3, 0, -1.21]]}]}, "structure": {"cell": {"a": 10.235, "b": 3.87, "c": 7.086, "beta": 119.73}, "sites": [["Ca", "2a", 0, 0, 0], ["Zn", "4i", 0.1737, 0, 0.6054], ["F", "4i", 0.0161, 0, 0.693], ["F", "4i", 0.2829, 0, 0.4074], ["F", "4i", 0.3526, 0, 0.8966]], "relaxed_in": "r²SCAN", "starting_structure": "a calculated one from the Alexandria database"}, "ground_state": {"method": "r²SCAN", "program": "dft", "energy_above_hull_meV_per_atom": 37, "magnetic_order": "none"}, "notes_on_the_results": {"notes": ["The remaining notes are on the crystal's structure and ground state.", "Another structure of this formula, one from Alexandria in space group P-31m, lies 20 meV per atom below the crystal."]}, "run_times": {"this_property": ["HSE06 single point (9 atoms, 24 k-points): 10 s on 16 vCPUs (Intel Xeon).", "HSE06 DFPT permittivity and Born charges with their ground state (9 atoms, 24 k-points, further k-points of its own for the field's response): 36 s on 16 vCPUs (Intel Xeon).", "Together these used 12 vCPU-minutes."]}}